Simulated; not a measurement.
{"formula": "Sc5Pd6Zn", "space_group": "Immm", "property": "plasma frequency and Fermi velocity", "method": {"name": "r²SCAN", "program": "The DFT code and BoltzTraP2 26.3.1", "known_error": "In our tests on 28 metals, its plasma frequencies missed the measured ones by 13% in the median and were mostly too high, most of all in the magnets Fe and FeSn, at 1.7 and 2.6 times the measured."}, "notes": ["BoltzTraP2 interpolated the bands from 9786 irreducible k-points. The sums over the Fermi surface are at 300 K, without spin–orbit coupling. The plasma frequency is Drude's, unscreened. All electrons are taken to have one mean free path λ, which isn't calculated. Correlations that make electrons heavier are left out."], "structure": {"cell": {"a": 4.6, "b": 6.524, "c": 13.752}, "sites": [["Sc", "2a", 0, 0, 0], ["Sc", "4i", 0, 0, 0.342], ["Sc", "4j", 0.5, 0, 0.1695], ["Pd", "4h", 0, 0.259, 0.5], ["Pd", "8l", 0, 0.2489, 0.1669], ["Zn", "2d", 0.5, 0, 0.5]], "relaxed_in": "r²SCAN", "starting_structure": "a calculated one from the Alexandria database"}, "values": {"plasma_frequency_eV": 4.64, "rms_fermi_velocity_1e5_m_per_s": 4.99, "resistivity_times_mean_free_path_1e-16_ohm_m2": 12.2, "lowest_plasma_frequency_eV": 4.2, "highest_plasma_frequency_eV": 5.35, "resistivity_times_mean_free_path_along_best_axis_1e-16_ohm_m2": 9.74, "resistivity_times_mean_free_path_along_worst_axis_1e-16_ohm_m2": 14.5}, "ground_state": {"method": "r²SCAN", "program": "dft", "energy_above_hull_meV_per_atom": 23, "magnetic_order": "none"}, "notes_on_the_results": {"notes": ["The plasma frequency is 5.35 eV along b, 4.28 along c and 4.20 along a, with a root mean square of 4.64. On their own k-mesh, these sums have 0.57 states per eV and atom at the Fermi level.", "The resistivity times λ is 9.74 × 10⁻¹⁶ Ω m² along b, 13.4 along c and 14.5 along a, with a harmonic mean of 12.2."]}, "run_times": {"this_property": ["r²SCAN single point with band energies, 24 runs (12 atoms, 240 k-points): from 9 s (bands at 66 k-points) to 44 s (bands at 978 k-points) on 16 vCPUs (AMD EPYC), summing to 12 min.", "BoltzTraP2, band interpolation and Boltzmann transport, 4 runs (12 atoms): from 6 s (7 bands, 66 irreducible k-points) to 14 s (8 bands, 1,178 irreducible k-points) on 4 vCPUs (AMD EPYC), summing to 35 s.", "BoltzTraP2, band interpolation and Boltzmann transport, 2 runs (12 atoms, 8 bands): 66 s (3,306 irreducible k-points) and 6.2 min (9,786 irreducible k-points) on 32 vCPUs (AMD EPYC).", "Together these used 7.0 vCPU-hours."]}}